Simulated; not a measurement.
{"formula": "Ag2CdSiSeS3", "space_group": "Cm", "property": "band gap under pressure", "method": {"name": "r²SCAN, from cells of slightly less and more volume with the shape and atoms relaxed, at 0 K", "program": "dft", "known_error": "In our tests of r²SCAN on nine mostly stiff crystals without moments, the gap's dE/d ln V was on average 1.0 eV from the measured one and its dE/dP 7 meV per GPa, though a soft crystal's error per GPa can be many times that."}, "notes": ["The remaining notes are on the crystal's structure and ground state.", "r²SCAN puts Cu's and Ag's filled d levels too high, so such a compound's gap is typically 0.6 to 1.1 eV too narrow, and can close."], "structure": {"cell": {"a": 8.005, "b": 7.876, "c": 7.055, "beta": 124.02}, "sites": [["Ag", "4b", 0, 0.2284, 0], ["Cd", "2a", 0.4811, 0, 0.4862], ["Si", "2a", 0.9773, 0, 0.4823], ["Se", "2a", 0.321, 0, 0.7285], ["S", "2a", 0.8676, 0, 0.6972], ["S", "4b", 0.3756, 0.2827, 0.2621]], "relaxed_in": "r²SCAN", "starting_structure": "a calculated one from the Open Quantum Materials Database"}, "values": {"gap_slope_with_pressure_meV_per_GPa": 51.6, "gap_slope_with_log_volume_eV": -3.03, "least_direct_gap_slope_with_log_volume_eV": -2.92, "hydrostatic_bulk_modulus_GPa": 58.9}, "ground_state": {"method": "r²SCAN", "program": "dft", "energy_above_hull_meV_per_atom": 25, "band_gap_eV": 1.22, "magnetic_order": "none"}, "notes_on_the_results": {"notes": ["With 2% less and more volume (steps of 0.02 in ln V), and the shape and atoms relaxed, the pressure changes by +1.22 and −1.13 GPa, which is a bulk modulus of 58.9 GPa. Each 1% of volume changes a by 0.29%, b by 0.37% and c by 0.35%, and the angles too.", "The r²SCAN gap changes by +61 meV when squeezed and by −60 meV when stretched, so dE/d ln V is −3.03 eV and dE/dP is 51.6 meV per GPa.", "The least direct gap changes by +60 meV when squeezed and by −56 meV when stretched, so its dE/d ln V is −2.92 eV and its dE/dP is 49.6 meV per GPa."]}, "run_times": {"this_property": ["r²SCAN relaxation in a fixed cell, 7 runs (8 atoms, 200 k-points): from 12 s (2 steps) to 30 s (6 steps) on 16 vCPUs (AMD EPYC), summing to 2.7 min.", "r²SCAN single point with band energies, 3 runs (8 atoms, 60 k-points): from 17 s (bands at 49 k-points) to 19 s (bands at 61 k-points) on 4 vCPUs (AMD EPYC), summing to 54 s.", "Together these used 47 vCPU-minutes."]}}